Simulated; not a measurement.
{"formula": "Mg3ZnAl", "space_group": "C2/m", "property": "electric field gradients and quadrupole couplings", "method": {"name": "r²SCAN", "program": "dft", "known_error": "In our tests on 74 crystals, 83 quadrupole couplings of various elements lay typically 10% from the measured ones, and within 25% four times in five, though small ones can be far off."}, "notes": ["The gradients are for atoms at rest. Vzz is the tensor's principal value of largest size. A coupling is the size of eQVzz/h, for the isotope's tabulated quadrupole moment Q (Stone, IAEA, INDC(NDS)-0833, 2021). A site's number counts its element's sites in the structure's order."], "caution": "Some of these results are doubtful; see the notes after them.", "values": {"sites": {"Mg1": {"Vzz_1e21_V_per_m2": 0.72, "asymmetry": 0.19, "isotope": "25Mg", "quadrupole_coupling_size_MHz": 3.45, "highest_NQR_line_MHz": 1.03}, "Mg2": {"Vzz_1e21_V_per_m2": -0.29, "asymmetry": 0.39, "isotope": "25Mg", "quadrupole_coupling_size_MHz": 1.37, "highest_NQR_line_MHz": 0.4}, "Mg3": {"Vzz_1e21_V_per_m2": 1.29, "asymmetry": 0.27, "isotope": "25Mg", "quadrupole_coupling_size_MHz": 6.18, "highest_NQR_line_MHz": 1.83}, "Zn": {"Vzz_1e21_V_per_m2": -0.95, "asymmetry": 0.93, "isotope": "67Zn", "quadrupole_coupling_size_MHz": 2.81, "highest_NQR_line_MHz": 0.753}, "Al": {"Vzz_1e21_V_per_m2": -0.38, "asymmetry": 0.91, "Vzz_axis": "at 68° to its shortest bond (to Zn)", "isotope": "27Al", "quadrupole_coupling_size_MHz": 1.36, "highest_NQR_line_MHz": 0.366}}}, "structure": {"cell": {"a": 10.325, "b": 4.543, "c": 8.509, "beta": 93.64}, "sites": [["Mg", "4i", 0.0863, 0, 0.3461], ["Mg", "4i", 0.1367, 0, 0.9234], ["Mg", "4i", 0.3928, 0, 0.3546], ["Zn", "4i", 0.2504, 0, 0.6195], ["Al", "4i", 0.4162, 0, 0.872]], "relaxed_in": "r²SCAN", "starting_structure": "a calculated one from the Alexandria database"}, "ground_state": {"method": "r²SCAN", "program": "dft", "energy_above_hull_meV_per_atom": 78, "magnetic_order": "none"}, "notes_on_the_results": {"notes": ["By Löwdin's projections, Al's p orbital along the axis of Vzz holds 1.20 electrons, and the two across it 1.14 each on average. These counts move charge from anions to cations, so they compare only between sites with like neighbours, and to about 0.03 electron. In our tests an imbalance of under 0.2 electron followed the gradient poorly.", "At Mg1, Mg2, Mg3 and Zn, a coarser mesh of k-points may change the gradient by up to a quarter, or by 0.04 × 10²¹ V/m² where it is small.", "Where the asymmetry is near 1, Vzz's sign and axis say little."]}, "run_times": {"this_property": ["r²SCAN single point with electric field gradients, 2 runs (10 atoms): 14 s (980 k-points) and 29 s (2,160 k-points) on 16 vCPUs (AMD EPYC).", "r²SCAN single point (10 atoms, 450 k-points): 10 s on 16 vCPUs (AMD EPYC).", "Together these used 14 vCPU-minutes."]}}